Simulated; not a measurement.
{"formula": "Y8ZnAl2", "space_group": "C2/m", "property": "magnetic ordering temperature, exchange couplings and magnons", "method": {"name": "r²SCAN linear response, with a classical Monte Carlo", "program": "The DFT code and UppASD 6.0.2"}, "notes": ["The spins are turned slightly, with all the electrons free to relax, and the energy is mapped on E = −Σ J e·e over pairs of unit vectors, so a positive J favours parallel spins.", "The response is on a k-mesh of 360 points, with 122 empty bands and a smearing of 0.1 eV.", "The model leaves out anisotropy, which can hold a collinear order against a small gain.", "The Curie–Weiss temperature is much rougher than an ordering temperature, and can have the wrong sign where couplings compete.", "A coupling's neighbours are the number of such pairs that an atom of its first site has, on average.", "An element's sites are numbered as they come in the structure."], "caution": "Some of these results are doubtful; see the notes after them.", "structure": {"cell": {"a": 18.628, "b": 5.073, "c": 6.745, "beta": 104.91}, "sites": [["Y", "4i", 0.0928, 0, 0.4612], ["Y", "4i", 0.1561, 0, 0.9729], ["Y", "4i", 0.2924, 0, 0.6944], ["Y", "4i", 0.4778, 0, 0.22], ["Zn", "2a", 0, 0, 0], ["Al", "4i", 0.3154, 0, 0.2586]], "relaxed_in": "r²SCAN", "starting_structure": "a calculated one from the Alexandria database"}, "values": {"curie_temperature_K": null, "mean_field_temperature_K": 50, "curie_weiss_temperature_K": 48, "model_keeps_the_order": false, "magnon_bandwidth_meV": null, "mean_spins_with_what_they_induce_μB": {"Y2": 0.44, "Y4": 0.17}, "chief_couplings": [{"pair": "Y4–Y4", "distance_Å": 3.28, "neighbours": 1, "J_meV": -0.21}, {"pair": "Y4–Y4", "distance_Å": 3.65, "neighbours": 1, "J_meV": 1.03}, {"pair": "Y4–Y4", "distance_Å": 5.07, "neighbours": 2, "J_meV": -0.43}, {"pair": "Y2–Y4", "distance_Å": 3.56, "neighbours": 2, "J_meV": 1.45}, {"pair": "Y2–Y4", "distance_Å": 5.79, "neighbours": 1, "J_meV": 2.21}, {"pair": "Y2–Y2", "distance_Å": 4.26, "neighbours": 2, "J_meV": 4.49}, {"pair": "Y2–Y2", "distance_Å": 5.92, "neighbours": 1, "J_meV": 1.34}, {"pair": "Y2–Y2", "distance_Å": 7.44, "neighbours": 1, "J_meV": 0.55}]}, "ground_state": {"method": "r²SCAN", "program": "dft", "energy_above_hull_meV_per_atom": 51, "magnetic_order": "ferromagnetic", "kind_of_order_is_decided_in_this_method": false}, "notes_on_the_results": {"notes": ["No d or f shell in it has a moment of over 0.25 μB, so the model takes the atoms with the largest moments for its spins. Such moments needn't act as rigid spins, so its temperatures may be far off.", "In this calculation it is a metal.", "All of one atom's couplings add up to: Y2 +15.6, Y4 +6.47 meV. The model fades them out between 7 and 14 Å, and each sum is of the faded ones, though the chief couplings are given whole.", "Cooled in UppASD, the model ends in a spiral or canted state, 0.04 meV per spin below this order. That gain is 0.7% of the cooled state's energy. In that state the Y2–Y2 pairs at 8.44 Å that are parallel in this order have a mean cosine of +0.31, and the Y2–Y2 pairs at 9.01 Å that are parallel in this order have a mean cosine of +0.38.", "In a classical Monte Carlo (UppASD) the cooled state orders at 23 K, against 50 K in mean field. Since that state isn't the collinear order that was calculated, only the mean-field figure, which is nearly the same for both, is given as a value. Moments this small change their size as they turn, which the model leaves out, so the temperatures may be wrong by a factor of two or more.", "The remaining notes are on the crystal's structure and ground state.", "The magnetic order is undecided, since the lowest states are too close to rank with confidence. DFT often gives a metal weak moments that the real one lacks, so this one's may not be real."]}, "run_times": {"this_property": ["r²SCAN single point (11 atoms, 48 k-points, spin-polarised, light settings): 29 s on 4 vCPUs (Intel Xeon).", "r²SCAN single point with exchange couplings (11 atoms, 360 k-points, spin-polarised): 71 min on 16 vCPUs (Intel Xeon).", "UppASD, classical Heisenberg Monte Carlo temperature scan with the model's ground state (4 spins and 302 couplings per cell, supercells of some thousands of spins): 37 s on 16 vCPUs (AMD EPYC).", "Together these used 19 vCPU-hours."]}}